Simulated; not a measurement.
{"formula": "Tl2SrTa2O7", "space_group": "I4/mmm", "property": "band gap under pressure", "method": {"name": "r²SCAN, from cells of slightly less and more volume with the shape and atoms relaxed, at 0 K", "program": "dft", "known_error": "In our tests of r²SCAN on nine mostly stiff crystals without moments, the gap's dE/d ln V was on average 1.0 eV from the measured one and its dE/dP 7 meV per GPa, though a soft crystal's error per GPa can be many times that."}, "notes": ["The slopes leave out spin–orbit coupling, which can change them.", "The remaining notes are on the crystal's structure and ground state.", "The gap in r²SCAN is typically 20 to 30% too narrow, by our tests."], "caution": "Some of these results are doubtful; see the notes after them.", "values": {"gap_slope_with_pressure_meV_per_GPa": -70.1, "gap_slope_with_log_volume_eV": 4.23, "least_direct_gap_slope_with_log_volume_eV": 1.75, "hydrostatic_bulk_modulus_GPa": 60.3}, "structure": {"cell": {"a": 3.965, "c": 23.169}, "sites": [["Tl", "4e", 0, 0, 0.1954], ["Sr", "2a", 0, 0, 0], ["Ta", "4e", 0, 0, 0.4092], ["O", "2b", 0, 0, 0.5], ["O", "4e", 0, 0, 0.3287], ["O", "8g", 0, 0.5, 0.082]], "relaxed_in": "r²SCAN", "starting_structure": "a calculated one, made by putting other elements into a structure from the Materials Project or the Crystallography Open Database and relaxing it with the learned potential PET-OMat"}, "ground_state": {"method": "r²SCAN", "program": "dft", "energy_above_hull_meV_per_atom": 0, "band_gap_eV": 2.31, "band_gap_with_spin_orbit_eV": 2.28, "magnetic_order": "none"}, "notes_on_the_results": {"notes": ["With 2% less and more volume (steps of 0.02 in ln V), and the shape and atoms relaxed, the pressure changes by +1.46 and −0.95 GPa, which is a bulk modulus of 60.3 GPa. Each 1% of volume changes a by 0.07% and c by 0.85%.", "The r²SCAN gap changes by −106 meV when squeezed and by +63 meV when stretched, so dE/d ln V is 4.23 eV and dE/dP is −70.1 meV per GPa. The two sides differ, so that slope is rough.", "The least direct gap changes by −41 meV when squeezed and by +29 meV when stretched, so its dE/d ln V is 1.75 eV and its dE/dP is −29.0 meV per GPa.", "In this method a strain lowers the structure's energy, so it is mechanically unstable, and these results are for it with its symmetry kept."]}, "run_times": {"this_property": ["r²SCAN relaxation in a fixed cell, 7 runs (12 atoms, 200 k-points): from 6 s (1 step) to 15 s (5 steps) on 16 vCPUs, summing to 65 s.", "r²SCAN single point with band energies, 3 runs (12 atoms, 49 k-points): from 8 s (bands at 27 k-points) to 14 s (bands at 30 k-points) on 4 vCPUs (Intel Xeon), summing to 32 s.", "Together these used 19 vCPU-minutes."]}}